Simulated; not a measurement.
{"formula": "Ag3AsS4", "space_group": "I-42m", "property": "electronic permittivity and Born charges", "method": {"name": "HSE06 perturbation theory, with the ions held, on the structure from r²SCAN", "program": "dft", "known_error": "In our tests of HSE06 on 19 crystals without moments, the electronic permittivity was typically 2% from the measured one, and at worst 35% too low."}, "notes": ["Those differ slightly, which adds to the error of any difference between the runs, and can by itself fail a check.", "The indices and the reflectance, at normal incidence, hold well below the gap and above the vibrations, and the polarisability is by Clausius and Mossotti's relation. A single permittivity is a mean over directions, and the single index and the reflectance follow from the mean electronic permittivity. The principal indices are listed lowest first, and the birefringence is their spread.", "Tensors have x along a and y in the plane of a and b, and a Born tensor is that of the atom at its site's listed position, with a row for each direction of the field. An element's sites are numbered in the structure's order.", "The structure's stability wasn't tested in HSE06.", "The remaining notes are on the crystal's structure and ground state.", "r²SCAN puts Cu's and Ag's filled d levels too high, so such a compound's gap is typically 0.6 to 1.1 eV too narrow, and can close."], "caution": "Some of these results are doubtful; see the notes after them.", "values": {"electronic_permittivity": 6.55, "refractive_index": 2.56, "principal_refractive_indices": [2.548, 2.548, 2.58], "birefringence": 0.033, "reflectance_below_the_gap": 0.192, "electronic_polarisability_Å3_per_formula_unit": 28.2, "electronic_permittivity_tensor": [[6.49, 0, 0], [0, 6.49, 0], [0, 0, 6.66]], "born_charges_e": [{"site": "Ag1", "mean": 1.16, "tensor": [[1.4, 0, 0], [0, 1.4, 0], [0, 0, 0.67]]}, {"site": "Ag2", "mean": 1.12, "tensor": [[1.08, -0.12, 0], [0.12, 1.08, 0], [0, 0, 1.19]]}, {"site": "As", "mean": 2.91, "tensor": [[2.9, 0, 0], [0, 2.9, 0], [0, 0, 2.92]]}, {"site": "S", "mean": -1.57, "tensor": [[-1.61, -0.53, 0.48], [-0.53, -1.61, 0.48], [0.49, 0.49, -1.49]]}]}, "structure": {"cell": {"a": 5.726, "c": 11.098}, "sites": [["Ag", "2a", 0, 0, 0], ["Ag", "4d", 0, 0.5, 0.25], ["As", "2b", 0, 0, 0.5], ["S", "8i", 0.222, 0.222, 0.3851]], "relaxed_in": "r²SCAN", "starting_structure": "a calculated one from the Open Quantum Materials Database"}, "ground_state": {"method": "r²SCAN", "program": "dft", "energy_above_hull_meV_per_atom": 10, "magnetic_order": "none"}, "notes_on_the_results": {"notes": ["The field's first k-mesh was too coarse, so HSE06's response is from a finer one.", "Where the gap without exact exchange is narrow or closed, as it is here, HSE06's electronic permittivity can be far off.", "The remaining notes are on the crystal's structure and ground state.", "The crystal lies 10 meV per atom above another structure of this formula, a measured one (COD 1509825) in space group Pmn2_1."]}, "run_times": {"this_property": ["HSE06 single point (8 atoms, 75 k-points): 23 s on 16 vCPUs (AMD EPYC).", "HSE06 DFPT permittivity and Born charges with their ground state, 2 runs (8 atoms): 9.2 min (75 k-points) and 15 min (6×6×6 k-mesh, 6×6×6 k-mesh for the field's response in a reduced basis, 10×10×10 k-mesh for the sum of the electric susceptibility, 3×3×3 k-mesh for the exact exchange in that response) on 32 vCPUs (AMD EPYC).", "r²SCAN DFPT permittivity and Born charges with their ground state (8 atoms, 75 k-points): 3.4 min on 4 vCPUs (AMD EPYC).", "r²SCAN DFPT permittivity and Born charges with their ground state (8 atoms, 200 k-points, further k-points of its own for the field's response): 38 s on 16 vCPUs (AMD EPYC).", "Together these used 13 vCPU-hours."]}}